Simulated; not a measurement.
{"formula": "AgPdF6", "space_group": "Cc", "property": "orbital make-up of the electronic states", "method": {"name": "r²SCAN, with Löwdin's projections of the states", "program": "our DFT code", "known_error": "In our tests on 61 crystals, our DFT code and VASP agreed within 0.05 eV on a centre and 1 point on a share nine times in ten, but another choice of orbitals often changes a share by 10 to 60% of itself, and typically moves a centre by 0.1 eV, or by 0.3 for an early metal's d and 0.7 for a metal's p."}, "notes": ["Our DFT code projects the states on free atoms' orbitals, made orthogonal by Löwdin's method, and our own script averages over energy, so counts and shares are approximate.", "A shell's centre is the mean energy of the middle 80% of its filled states, over all its element's atoms, and its marks are the means around their 10% and 90% points. Its count includes its share of the bonds, so a formally empty shell has one too.", "What a shell has below the lowest energy that is counted, as in the 2s bands of N, O and F, is left out, so its count can be short.", "Energies are from the valence-band top, and states are counted down to −12 eV. A shell may have gaps between its marks, so its centre is a mean and needn't be a level. Weight in a distant band can pull a mark far out, and the centre too.", "The shares of the highest filled and the lowest empty state are means over any states that are degenerate with them. Those within 0.3 eV can differ, since a flatter band nearby can outweigh that state.", "The rest of the states lies in shells that aren't named, such as most elements' outer s, or in no orbital, as between the atoms. Most metals' empty p shells aren't projected on, so their neighbours' counts and shares take in part of that weight.", "The remaining notes are on the crystal's structure and ground state.", "r²SCAN can choose the wrong magnetic order, or give one to a crystal that really has none."], "caution": "The crystal's structure or ground state is in some doubt; see the notes after the results.", "values": {"filled_shells": {"Ag 4d": {"electrons_per_atom": 9.3, "centre_eV": -2.28, "lower_mark_eV": -4.8, "upper_mark_eV": -0.5}, "Pd 4d": {"electrons_per_atom": 7.6, "centre_eV": -3.61, "lower_mark_eV": -6.4, "upper_mark_eV": -0.5}, "F 2p": {"electrons_per_atom": 5.5, "centre_eV": -3.13, "lower_mark_eV": -5.6, "upper_mark_eV": -0.9}}, "shares_within_0.3_eV_of_the_valence_band_top_percent": {"F 2p": 46, "Ag 4d": 33, "Pd 4d": 19, "the rest": 2}, "shares_within_0.3_eV_of_the_conduction_band_bottom_percent": {"Ag 4d": 51, "F 2p": 36, "Pd 4d": 9, "the rest": 3}, "shares_of_the_highest_filled_state_percent": {"F 2p": 46, "Ag 4d": 33, "Pd 4d": 19, "the rest": 2}, "shares_of_the_lowest_empty_state_percent": {"Ag 4d": 44, "F 2p": 36, "Pd 4d": 16, "the rest": 4}, "other_spins_edge_below_the_valence_band_top_eV": 0.14, "other_spins_edge_above_the_conduction_band_bottom_eV": 1.24, "top_and_bottom_have_opposite_spins": false}, "structure": {"cell": {"a": 4.99, "b": 8.648, "c": 9.748, "beta": 91.53}, "sites": [["Ag", "4a", 0, 0.1644, 0], ["Pd", "4a", 0.0135, 0.4749, 0.7493], ["F", "4a", 0.1587, 0.3635, 0.3655], ["F", "4a", 0.1859, 0.3195, 0.8665], ["F", "4a", 0.2114, 0.0308, 0.3622], ["F", "4a", 0.3293, 0.49, 0.6359], ["F", "4a", 0.3522, 0.1274, 0.6348], ["F", "4a", 0.362, 0.1817, 0.1306]], "relaxed_in": "r²SCAN", "starting_structure": "a calculated one from the Alexandria database"}, "ground_state": {"method": "r²SCAN", "program": "our DFT code", "energy_above_hull_meV_per_atom": 0, "magnetic_order": "ferromagnetic"}, "notes_on_the_results": {"notes": ["The remaining notes are on the crystal's structure and ground state.", "The crystal's relaxation began in space group P-31c with 16 atoms in the primitive cell, and didn't keep that symmetry.", "Without a U, the gap in r²SCAN of a compound with moments on an open d shell can be several times too narrow."]}, "run_times": {"this_property": ["Our DFT code, r²SCAN single point with density of states (32 atoms, 72 k-points, 462-point k-mesh for the density of states, spin-polarised): 5.0 min on 16 vCPUs (AMD EPYC)."]}}